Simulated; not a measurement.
{"formula": "NaTl2CeI6", "space_group": "R3", "property": "refractive index and optical absorption", "method": {"name": "r²SCAN+U by independent particles, moved to HSE06's gap, without excitons, local fields, phonons or spin–orbit coupling", "program": "dft", "known_error": "We have no test on magnets, and in our tests on 54 other crystals with direct gaps over 1.2 eV, it missed the refractive index measured below the gap by 3% on average."}, "notes": ["Spin–orbit coupling, which is left out, splits a partly filled f shell, and may change the gap and this spectrum markedly.", "The onsets share the error of HSE06's gap. We have no test on such magnets, and in our tests on 44 magnetic insulators of 3d metals HSE06 missed the measured gap by 0.7 eV on average.", "Coordinates of k are in the reciprocal axes of the conventional cell.", "The remaining notes are on the crystal's structure and ground state.", "In our tests on UO₂, CeO₂ and CeF₃, the gap in r²SCAN+U was about 1 to 3 eV too narrow (against the measured gaps in Chen and Kaltsoyannis, J. Phys. Chem. C 126, 11426, 2022; Lukens et al., Chemical Science, 2023; and Itoh et al., Journal of Luminescence, 2009).", "r²SCAN+U can choose the wrong magnetic order, or give one to a crystal that really has none."], "caution": "The crystal's structure or ground state is in some doubt; see the notes after the results.", "structure": {"cell": {"a": 8.524, "c": 21.623}, "sites": [["Na", "3a", 0, 0, 0], ["Tl", "3a", 0, 0, 0.2043], ["Tl", "3a", 0, 0, 0.7098], ["Ce", "3a", 0, 0, 0.5041], ["I", "9b", 0.004, 0.3987, 0.7587], ["I", "9b", 0.0182, 0.6201, 0.2598]], "relaxed_in": "r²SCAN+U (U = 1 eV on Ce)", "starting_structure": "a calculated one from the Alexandria database"}, "values": {"refractive_index_at_long_wavelengths": 1.9, "electronic_permittivity": 3.62, "refractive_index_at_589_nm": 1.95, "refractive_index_at_589_nm_by_polarisation": {"across c": 1.96, "along c": 1.94}, "birefringence_at_long_wavelengths": 0.025, "birefringence_at_589_nm": 0.028, "abbe_number": 26, "onset_of_direct_absorption_at_1_per_μm_eV": 4.34, "onset_above_band_gap_eV": 0.46, "onset_of_direct_absorption_at_10_per_μm_eV": 5.57, "direct_absorption_at_589_nm_per_μm": 0, "efficiency_of_an_ideal_solar_cell_0.5_μm_thick_by_direct_absorption_percent": 0.0}, "ground_state": {"method": "r²SCAN+U", "program": "dft", "energy_above_hull_meV_per_atom": 31, "magnetic_order": "ferromagnetic", "kind_of_order_is_decided_in_this_method": false}, "notes_on_the_results": {"notes": ["Every transition is moved up by 1.86 eV, which makes the least direct gap 3.96 eV, as in HSE06. The band gap in HSE06 is 3.88 eV, and without a phonon or the flip of a spin nothing is absorbed between the two.", "The transition across r²SCAN+U's least direct gap, at the zone-boundary point k = (0.5, 0, 0.5), is forbidden or nearly so: its Kane energy 2|p|²/m is under 0.01 eV. The first transition at that point whose mean Kane energy is 1 eV or more lies 1.85 eV higher.", "Direct absorption that is under 1 per μm, but can still matter in a thick piece, begins at the least direct gap of 3.96 eV.", "The polarisations' onsets lie close together: their spread, from where one reaches 1 per μm to where all do, is 0.05 eV.", "Up to 11 eV, the mean ε₂, smoothed by 0.1 eV, has peaks of 7.2 at 6.5 eV and 7.4 at 6.9 eV.", "In a magnet one shift for all transitions is crude, and those within an ion's own shell, which colour many such crystals, are missing. With Tl, spin–orbit coupling could lower the edge by anything from almost nothing to about 1.2 eV, and no value from this spectrum is corrected for that. If p, d or f levels of Tl and I form a band edge, spin–orbit coupling mixes them, which can brighten a weak or forbidden transition, though not one that parity forbids. r²SCAN+U misplaces the f levels of Ce, so the transitions from or to them are unreliable.", "The remaining notes are on the crystal's structure and ground state.", "The magnetic order is undecided, since the lowest states are too close to rank with confidence. The spins lie 8.5 Å or more apart and hardly couple, so they would be paramagnetic at all but the lowest temperatures."]}, "run_times": {"this_property": ["HSE06 single point with band energies (10 atoms, 16 k-points, bands at 3 k-points, spin-polarised): 7.5 min on 16 vCPUs (Intel Xeon).", "r²SCAN+U single point with independent-particle optics, 2 runs (10 atoms, 98 k-points, spin-polarised): 83 s (1 k-point for the optics, 36 empty bands) and 10 min (87 empty bands, k·p interpolation between the k-points) on 16 vCPUs (Intel Xeon).", "Together these used 5.1 vCPU-hours."]}}